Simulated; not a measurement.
{"property": "core-level binding energies and their shifts (XPS)", "surface": "Si(100)-(2×1), with one H on each dimer atom", "species": "COS (carbonyl sulfide), after a reaction on the surface. Its S is bonded to 1 Si of the surface; its C is bonded to 1 Si of the surface. It has gone into one of the slab's bonds. Within the slab 1 Si–Si bond opened.", "structure_from": "r²SCAN+rVV10 in our DFT code relaxed it, after a search with a learned potential. That search was for the whole adsorbate and met this product on the way, so other products may lie lower, and the barrier to it wasn't calculated. In that functional it lies at -0.33 eV from the clean slab and the free adsorbate.", "series": ["Core levels of the products of the adsorption of COS on the metals, nitrides and oxides that meet in selective deposition, changing the surface", "Core levels of the products of the adsorption of COS on Si(100), changing how the surface is ended"], "slab": "The slab was cut from the bulk crystal, with 7 atomic layers and an H-capped back. The lowest 2 layers and their H are held. Here its cell has 56 Si, 24 H, O, C and S in all, on 1.18 nm², which makes 0.85 of the added species per nm². This is the flat monohydride, whereas a wafer that was last cleaned in HF is rougher and richer in H.", "definition": "A binding energy is the energy that takes one electron out of that atom's core shell, with the other electrons relaxed and the nuclei held, as in the main line of an X-ray photoelectron spectrum (XPS). It counts from the clean face's vacuum level, with the substrate's own lines held where they are on the clean face, as spectra are aligned in practice. A measured spectrum counts from the sample's Fermi level, and so lies several eV lower, so it's the distances between the lines here, the substrate's included, that compare with one. A shift is this line less the other, so that a positive one is a higher binding energy. Its initial-state part is the change in the depth of the shell's Kohn–Sham level without a hole, and its final-state part is the rest, which is negative where the hole is better screened. Satellites, multiplets and vibrations are left out.", "method": "Plane-wave PAW DFT in VASP 6.6.1, in r²SCAN, HSE06 and PBEsol, all on that one structure, with a cutoff of 450 eV, real-space projectors, Gaussian smearing of 0.05 eV, a shifted 2×2 mesh, and the Coulomb kernel cut off across the vacuum. The PAW files are Si_GW, H, O, C and S_GW. Each energy is the difference of two self-consistent total energies, with and without the hole (ΔSCF). The hole is spherical and has no spin, and the rest of the core is frozen. The runs have no spin. The electron leaves the slab. Our own classical correction turns the thin slab, with a hole in every cell, into a thick solid with one hole. It treats the hole as a charge in a layered dielectric (after Komsa and Pasquarello, Phys. Rev. Lett. 110, 095505, 2013), whose permittivity is the slab's own answer to a field in r²SCAN. With a hole the bands' fillings are held, with few or no empty bands, so VASP's warnings of too few bands and of their order are expected. The energy is minimised until a step gains under 3 meV, or for at most 16 steps (twice, if those still gain over 30), in PBEsol from the ground state's orbitals, and then in each other functional from the last one's. That aims at the state which grows out of the ground state, though where the hole pulls an empty level down, electrons can drift into it. HSE06 took one point of that mesh, plus r²SCAN's change from there to the whole mesh. Charges are Bader's, from critic2, and count the hole's own. They're only a rough guide to a shift, since a hole makes its atom's basin swell, and the border between two atoms of one element moves easily. So a species' gain of Bader electrons overstates what the hole draws from the slab, most of all where its atom is bonded to the surface. A bond here is a distance within about 0.4 Å of the sum of two covalent radii.", "scale": "The calculation gives only differences, so each functional is made to match one measured line of each element, which no shift depends on: S 2p3/2 at 170.2 eV in H2S gas (as given by Jolly, 1980); C 1s at 290.84 eV in CH4 gas (as given by Wang and Chong, 2025); O 1s at 539.9 eV in H2O gas (as given by Ozaki et al., 2016); Si 2p3/2 at 107.1 eV in SiH4 gas (our estimate from the 107.3 eV that Ozaki et al., 2016 give for Si 2p, which we take for the doublet's centre).", "known_errors": "Our lab check was on bare and ended faces of Si, Ge, diamond and SiC, small organic molecules on Si and Ge, and bare III–V faces. r²SCAN missed 31 measured shifts between two lines of one element in one sample by 0.12 eV on average, or 25% of their mean size (HSE06 by 0.12 eV and PBEsol by 0.14 eV), and by 0.6 at most, and had the right sign in 24 of the 25 of 0.2 eV or more. It missed 6 distances between lines of unlike elements by 0.17 eV on average, or 0.06% (HSE06 by 0.16 eV and PBEsol by 0.24 eV), and by 0.3 at most. In a change of those from one species or surface to another it missed by 0.23 eV, or 25% of the changes' mean size. That met our own marks. It had no case like this one, with such a species on this sort of substrate, so these values' errors may be larger. On the molecules by which we chose the PAW files, r²SCAN's shifts differed on average from those of all-electron PySCF, whose whole core relaxes, by 0.29 eV for S (6%; 6 molecules; 0.05 eV in the final-state part alone), 0.05 eV for C (1%; 10 molecules; 0.03 eV in the final-state part alone), 0.03 eV for O (2%; 8 molecules; 0.05 eV in the final-state part alone) and 0.18 eV for Si (7%; 6 molecules; 0.11 eV in the final-state part alone). In tests on a few insulators and semiconductors, a line moved by 0.03 eV on average and 0.16 at most with the holes twice as far apart, at the same coverage (21 holes, in PBEsol); by 0.03 eV on average and 0.10 at most with a thicker slab (9 holes, in PBEsol); by 0.01 eV on average and 0.08 at most with a finer k-mesh (15 holes, in PBEsol); by 0.03 eV on average and 0.13 at most with a cutoff of 600 eV and exact projectors (9 holes, in r²SCAN). No shift of a surface species from a free molecule was checked against measurements, and such a one also has the error of the face's vacuum level. The lines are for this coverage, and include the field of the species in the other cells. In three PBEsol tests outside metals, a quarter of the coverage moved a line by 0.14 to 0.37 eV, or 14 to 27% of the species' change to the vacuum level. A line also depends on its structure: bonds 0.02 Å shorter moved one molecule's Hf 4f by 0.22 eV.", "substrate": {"about": "Its own lines are of a hole on one atom near the clean slab's middle, which is only 4 Å under its outermost atoms, moved by their initial-state shifts to the mean of that element's atoms there.", "binding_energy_eV": {"Si 2p3/2": {"r²SCAN": 103.85, "HSE06": 103.91, "PBEsol": 103.99}}, "standard_deviation_of_those_atoms'_levels_in_r²SCAN_eV": {"Si": 0.17}, "electronic_permittivity_in_the_slab's_middle_in_r²SCAN": 11.2, "change_of_the_vacuum_level_from_the_clean_face's_in_r²SCAN_eV": 0.64}, "lines": [{"line": "S 2p3/2", "atom": "S1", "which_is": "S in COS, bonded to C, and to Si of the surface", "atoms_like_it_with_itself": 1, "bond_lengths_ang": {"C": [1.82], "surface Si": [2.16]}, "height_over_the_clean_face's_outermost_heavy_atom_ang": 1.9, "binding_energy_eV": {"r²SCAN": 166.78, "HSE06": 166.78, "PBEsol": 166.81}, "shifts": [{"from": "free COS's S bonded to C", "eV": {"r²SCAN": -3.91, "HSE06": -3.89, "PBEsol": -3.89}, "initial-state_part_in_r²SCAN_eV": -0.81, "final-state_part_in_r²SCAN_eV": -3.1}], "in_r²SCAN": {"bader_charge_without_and_with_the_hole_e": [-0.64, -0.38], "species'_gain_of_bader_electrons_with_the_hole": 0.44, "correction_for_the_hole's_images_already_included_eV": 2.58}}, {"line": "C 1s", "atom": "C2", "which_is": "C in COS, bonded to O and S, and to Si of the surface", "atoms_like_it_with_itself": 1, "bond_lengths_ang": {"O": [1.2], "S": [1.82], "surface Si": [1.94]}, "height_over_the_clean_face's_outermost_heavy_atom_ang": 1.7, "doubt": "Its energy was slow to settle, probably as electrons drifted into a level that the hole pulls down. So every functional's value may include some or all of that transfer, and a measured line may be split, or lie higher. ", "binding_energy_eV": {"r²SCAN": 291.18, "HSE06": 291.44, "PBEsol": 291.15}, "shifts": [{"from": "free COS's C bonded to O and S", "eV": {"r²SCAN": -4.22, "HSE06": -4.24, "PBEsol": -4.09}, "initial-state_part_in_r²SCAN_eV": -1.16, "final-state_part_in_r²SCAN_eV": -3.06}], "in_r²SCAN": {"bader_charge_without_and_with_the_hole_e": [0.4, -0.25], "species'_gain_of_bader_electrons_with_the_hole": 0.53, "correction_for_the_hole's_images_already_included_eV": 2.56}}, {"line": "O 1s", "atom": "O3", "which_is": "O in COS, bonded to C", "atoms_like_it_with_itself": 1, "bond_lengths_ang": {"C": [1.2]}, "height_over_the_clean_face's_outermost_heavy_atom_ang": 2.8, "doubt": "Its energy was slow to settle, probably as electrons drifted into a level that the hole pulls down. So every functional's value may include some or all of that transfer, and a measured line may be split, or lie higher. ", "binding_energy_eV": {"r²SCAN": 535.74, "HSE06": 535.73, "PBEsol": 535.78}, "shifts": [{"from": "free COS's O bonded to C", "eV": {"r²SCAN": -4.69, "HSE06": -4.67, "PBEsol": -4.64}, "initial-state_part_in_r²SCAN_eV": -1.89, "final-state_part_in_r²SCAN_eV": -2.8}], "in_r²SCAN": {"bader_charge_without_and_with_the_hole_e": [-1.11, -0.69], "species'_gain_of_bader_electrons_with_the_hole": 0.48, "correction_for_the_hole's_images_already_included_eV": 2.64}}, {"line": "Si 2p3/2", "atom": "Si4", "which_is": "surface Si bonded to H and 2 Si, and to S of the species", "atoms_like_it_with_itself": 1, "bond_lengths_ang": {"H": [1.49], "Si": [2.35, 2.35], "species S": [2.16]}, "height_over_the_clean_face's_outermost_heavy_atom_ang": 0.1, "binding_energy_eV": {"r²SCAN": 104.65, "HSE06": 104.71, "PBEsol": 104.68}, "shifts": [{"from": "the substrate's own line", "eV": {"r²SCAN": 0.8, "HSE06": 0.8, "PBEsol": 0.69}, "initial-state_part_in_r²SCAN_eV": 0.38, "final-state_part_in_r²SCAN_eV": 0.42}], "in_r²SCAN": {"bader_charge_without_and_with_the_hole_e": [1.18, -0.08], "correction_for_the_hole's_images_already_included_eV": 2.41}}, {"line": "Si 2p3/2", "atom": "Si5", "which_is": "surface Si bonded to H and 2 Si, and to C of the species", "atoms_like_it_with_itself": 1, "bond_lengths_ang": {"H": [1.49], "Si": [2.35, 2.35], "species C": [1.94]}, "height_over_the_clean_face's_outermost_heavy_atom_ang": 0.1, "binding_energy_eV": {"r²SCAN": 104.35, "HSE06": 104.41, "PBEsol": 104.39}, "shifts": [{"from": "the substrate's own line", "eV": {"r²SCAN": 0.5, "HSE06": 0.5, "PBEsol": 0.4}, "initial-state_part_in_r²SCAN_eV": 0.09, "final-state_part_in_r²SCAN_eV": 0.41}], "in_r²SCAN": {"bader_charge_without_and_with_the_hole_e": [1.16, -0.03], "correction_for_the_hole's_images_already_included_eV": 2.4}}], "agreement_of_the_functionals": {"shifts_whose_sign_they_agree_on": 5, "shifts_whose_sign_they_disagree_on": 0, "their_mean_span": "0.09 eV, or 3% of the shifts' mean size"}, "clean_face's_top_atoms'_binding_energies_in_r²SCAN_eV": ["Si bonded to H and 3 Si, 0.0 Å deep: 104.12", "Si bonded to 4 Si, 1.2 Å deep: 103.87"], "structure": {"about": "In Å, with z along the outward normal. The atoms with lines are numbered, and the rest of the species and the slab's nearest atoms follow.", "cell_ang": [[10.872, 0.0, 0.0], [0.0, 10.872, 0.0], [0.0, 0.0, 22.0]], "atoms": ["S1 0.00 0.00 0.00", "C2 1.28 -1.28 -0.20", "O3 1.72 -1.74 0.83", "Si4 -0.80 0.81 -1.84", "Si5 2.00 -1.99 -1.85", "H -1.76 1.77 -1.22", "H 2.98 -2.97 -1.33", "Si 0.64 2.12 -3.16", "Si 0.50 -3.23 -3.16", "Si 3.25 -0.48 -3.16", "Si -2.11 -0.63 -3.16"]}, "run_times": ["the ground state of a slab in VASP, in PBEsol and then r²SCAN, with its answer to a field (83 atoms): 374 s on 16 vCPUs (AMD EPYC).", "the ground state of a slab in VASP, in PBEsol and then r²SCAN and then HSE06 (83 atoms): 563 s on 16 vCPUs (AMD EPYC).", "a core hole of a slab in VASP, in PBEsol and then r²SCAN, 5 runs (83 atoms): 210 to 274 s each on 16 vCPUs (AMD EPYC).", "a core hole of a slab in VASP, in PBEsol and then r²SCAN and then HSE06, 5 runs (83 atoms): 210 to 410 s each on 16 vCPUs (AMD EPYC, Intel Xeon)."]}